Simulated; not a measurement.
{"formula": "Bi2Te3", "space_group": "C2/m", "property": "point defect", "of": {"defect": "Sb on Te's site", "site": ["Te", "4i", 0.4288, 0, 0.1387]}, "method": {"name": "r²SCAN+rVV10 supercell at one k-point, searched from several starting structures in PBEsol, corrected for its size, and set against HSE06's band edges", "program": "VASP 6.6.1, with our DFT code for the band edges and the permittivity, and pydefect 0.10.1 for the correction", "known_error": "Twenty-four acceptors' levels were 0.26 eV from measured ones on average, and mostly too deep; formation energies were 0.5 eV off for Schottky and Frenkel pairs, nearly all in halides, and a like calculation of neutral oxygen vacancies was 0.8 eV off."}, "notes": ["Only the nearest neighbours are listed, so longer bonds may be left out.", "The remaining notes are on the crystal's structure and ground state.", "Without spin–orbit coupling, the gap in r²SCAN+rVV10 of a compound of Pb, Bi or Po can be far wider than the real one, as it is in PbTe and Bi₂Te₃.", "With spin–orbit coupling a gap in r²SCAN+rVV10 is usually too narrow, so it needn't be nearer the real one than the gap without."], "caution": "Some of these results are doubtful; see the notes after them.", "structure": {"cell": {"a": 15.743, "b": 4.322, "c": 10.221, "beta": 94.42}, "sites": [["Bi", "4i", 0.0225, 0, 0.2891], ["Bi", "4i", 0.2319, 0, 0.6937], ["Te", "4i", 0.1737, 0, 0.1364], ["Te", "4i", 0.3641, 0, 0.5049], ["Te", "4i", 0.4288, 0, 0.1387]], "relaxed_in": "r²SCAN+rVV10", "starting_structure": "a calculated one from the Materials Cloud three-dimensional crystals database, as copied in the data set Massive Atomic Diversity"}, "values": {"host_band_gap_eV": 0.54, "stable_charges": [1, 0], "transition_levels": [{"charges": "+1/0", "above_valence_band_eV": 0.54, "below_conduction_band_eV": 0.0, "kind": "shallow donor"}], "formation_energy_with_fermi_level_at_valence_band_top_eV": {"+1": 0.44, "0": 0.97}, "formation_energy_with_fermi_level_in_mid_gap_eV": 0.71, "growth_for_these_energies": {"favours_the_defect": "most", "chemical_potentials_from_elements_at_0_K_eV": {"Sb": -0.42, "Te": -0.02}, "in_equilibrium_with": ["the phases into which the crystal would decompose, in its place", "solid Bi₈Te₉ from the Materials Project", "solid BiSbTe₃ from the Materials Project"]}}, "ground_state": {"method": "r²SCAN+rVV10", "program": "our DFT code", "energy_above_hull_meV_per_atom": 66, "magnetic_order": "none"}, "notes_on_the_results": {"notes": ["Charges from +1 to −1 were calculated, in a supercell of 50 atoms whose images lie 10.2 Å apart. There, at one mean-value k-point, away from Γ, VASP relaxed nine defect structures with PBEsol, and then, with r²SCAN+rVV10, the best at each charge that the defect held. A relaxation stops, often at its first step in the second functional, once it is predicted to gain under 4 meV more in the first or 8 meV in the second, and that gain is counted. One that runs out of steps may have up to 50 meV left. The size correction (after Kumagai and Oba) uses a static permittivity of 20 to 104 by axis, from our DFT code's perturbation theory with r²SCAN. That functional gives this crystal a direct gap of only 0.52 eV, so the permittivity is a rough one, from a coarse k-mesh that avoids the points of high symmetry. Of three sites it is on the one that is lowest at a charge of −1, by 0.04 and 0.24 eV in PBEsol. Its other charges were started only there, and on another site its levels may differ.", "Aligned by the mean electrostatic potential, HSE06's valence-band top lies 0.17 eV below r²SCAN+rVV10's, and its conduction-band bottom 0.04 eV above r²SCAN+rVV10's, whose gap is 0.33 eV with the supercell's settings. Spin–orbit coupling is left out, and may narrow that gap by up to about 1 eV. Unless it is said below, a deep level stays put while those edges move, so its depth changes by that edge's shift.", "The level (+1/0) is shallow: no deeper state of its electron was found by a search that began in PBEsol, and a hydrogen-like model with a calculated band mass of 0.15 free-electron masses binds it by under 0.01 eV.", "At a charge of +1, it has 1 Te at 2.81 Å and 2 Bi at 3.02 Å, where Te had 2 Bi at 2.98 Å, and lies 0.4 Å off the site.", "These energies put the crystal 5 meV per atom above its competing phases of other formulas, which is within the functional's error, so it is taken as level with them, which narrows the chemical potentials' range or fixes them.", "With the Fermi level at the valence-band top, the formation energy is 1.64 eV at a charge of −1. By these runs that charge is never stable, and in a larger cell the defect may not keep it.", "The remaining notes are on the crystal's structure and ground state.", "The crystal lies 66 meV per atom above another structure of this formula, a measured one (COD 9012064) in space group R-3m."]}, "run_times": {"this_property": ["Our DFT code, r²SCAN single point, 2 runs (10 atoms): 9 s (36 k-points) and 16 s (120 k-points) on 4 vCPUs (AMD EPYC).", "Our DFT code, r²SCAN single point with band energies, 3 runs (10 atoms, 81 k-points): from 9 s (bands at 47 k-points) to 14 s (bands at 132 k-points) on 16 vCPUs, summing to 35 s.", "Our DFT code, r²SCAN single point with band energies, 2 runs (10 atoms): 14 s (60 k-points, bands at 4 k-points) and 16 s (81 k-points, bands at 20 k-points) on 4 vCPUs (AMD EPYC).", "Our DFT code, HSE06 single point with band energies (10 atoms, 60 k-points, bands at 8 k-points): 5.0 min on 16 vCPUs (Intel Xeon).", "Our DFT code, r²SCAN DFPT permittivity and Born charges with their ground state (10 atoms, 30 k-points): 2.4 min on 16 vCPUs (AMD EPYC).", "Our DFT code, r²SCAN DFPT Γ-point phonons with their ground state (10 atoms, 30 k-points): 7.5 min on 16 vCPUs (AMD EPYC).", "pydefect, finite-size charge corrections, 8 runs: 2 to 3 s each on 4 vCPUs (AMD EPYC), summing to 20 s.", "Its runs, timed or not, include those on the perfect crystal, and any on an element, but not those behind its hull of competing phases."]}}